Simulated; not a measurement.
{"material": "amorphous Ba₀.₅Ta₀.₅O₁.₂₇N₀.₃₂ on 4H-SiC", "family": "amorphous insulators on GaN and silicon carbide", "design": {"channel": "4H-SiC", "host": "Ba", "guest": "Ta", "share": 0.5, "nitrogen": 0.2}, "what": "one cell of amorphous Ba₀.₅Ta₀.₅O₁.₂₇N₀.₃₂", "formula": "Ba18Ta18N12O45", "method": "Quenched from the melt with the learned potential PET-MAD, which also gave the vibrations, and relaxed with its cell in r²SCAN (our DFT code). The gap with vibrations is from one snapshot, so its difference from the gap at rest is noisy. A gap is at Γ. It passes over one filled level for every 20 anions, and up to as many empty ones that are spread over fewer than ten atoms. The optical permittivity is from r²SCAN in VASP.", "check_against_measurements": {"summary": "Barriers for holes were compared with 18 photoemission values from three groups, mostly of simple oxides on GaN. A change of insulator within one group's values was 0.63 eV off, against 1.03 eV for predicting no change, but among the metal oxides alone it was hardly better than predicting no change. Barriers for electrons failed the same check (1.6 eV off, no better than no change), and oxynitrides, the interface's own dipole and the other properties are unchecked.", "properties": {"barrier for holes": {"bar": "missed, with an error in a change of 0.63 eV, where 0.5 was allowed and predicting no change gives 1.03", "least_change_taken_as_resolved": "0.65 eV"}}, "failed": {"barrier for electrons": "an error in a change of 1.63 eV, against a bar of 0.50 and 1.60 for predicting no change"}}, "known_limit": "Against 12 measured cases on GaN and SiC, ten of this method's conduction edges were within about 0.8 eV, as often high as low. MgO's was about 3 eV too low, and that of an oxide of Al and Ti 1.5 eV too high. So a change in the barrier for electrons between insulators was no better than predicting none.", "caveats": ["By our own rule, a cell is partly crystallised if its cations' strongest Bragg peak is over half a perfect crystal's. Glassy ones have 0.15 to 0.4 of it, and some lie between.", "The hybrid's gaps of these glasses can miss those of real films by about 2 eV either way. Silica's is 9.9 eV against a measured 8.9 (Afanas'ev and Stesmans, 2000), and MgO's barriers on GaN are 2.3 eV for holes and 0.1 for electrons, against a measured 1.2 and 2.8 (Supardan and colleagues, 2019)."], "quench_ps": 13.8, "partly_crystallised": false, "density_g_cm3": 6.343, "optical_permittivity_zz": 3.766, "gap_ev": {"r2scan": 3.314, "hse06": 4.132, "dielectric_dependent_pbe0": 5.001, "dielectric_dependent_pbe0_with_vibrations": 4.71}, "cations": {"Ba": {"anions_around": 6.222, "median_bond_angstrom": 2.75}, "Ta": {"anions_around": 4.833, "median_bond_angstrom": 1.951}}, "largest_force_left_ev_angstrom": 0.145, "structure_from_learned_potential": {"lattice_angstrom": [[12.047, 0.0, 0.0], [0.0, 12.047, 0.0], [0.0, 0.0, 12.047]], "sites_fractional": [["O", 0.9875, 0.504, 0.4324], ["N", 0.6415, 0.7217, 0.8222], ["Ta", 0.0924, 0.3974, 0.3925], ["Ta", 0.6402, 0.98, 0.1471], ["Ba", 0.9719, 0.4317, 0.9458], ["Ta", 0.7561, 0.22, 0.1812], ["Ta", 0.0043, 0.1508, 0.3668], ["N", 0.8512, 0.8496, 0.7581], ["Ba", 0.6257, 0.9374, 0.7164], ["O", 0.0117, 0.8241, 0.5502], ["O", 0.7802, 0.93, 0.1776], ["Ta", 0.3603, 0.7068, 0.8475], ["Ba", 0.9864, 0.0505, 0.7037], ["Ba", 0.3668, 0.9719, 0.4265], ["O", 0.3161, 0.9834, 0.2131], ["O", 0.1867, 0.083, 0.8238], ["N", 0.8504, 0.2873, 0.8139], ["Ba", 0.7315, 0.0381, 0.4247], ["N", 0.3244, 0.2777, 0.8774], ["Ta", 0.2602, 0.9629, 0.7487], ["Ba", 0.291, 0.3889, 0.6871], ["O", 0.646, 0.1158, 0.2417], ["O", 0.4222, 0.6016, 0.3211], ["Ta", 0.184, 0.3052, 0.1623], ["O", 0.8186, 0.5742, 0.2354], ["O", 0.5657, 0.386, 0.9378], ["O", 0.1168, 0.6136, 0.7215], ["Ba", 0.2142, 0.6855, 0.5416], ["N", 0.5575, 0.8874, 0.2362], ["N", 0.8737, 0.1858, 0.289], ["O", 0.1608, 0.3672, 0.0173], ["N", 0.5788, 0.2559, 0.6985], ["O", 0.4244, 0.7771, 0.4923], ["O", 0.7126, 0.115, 0.8236], ["Ta", 0.6142, 0.7632, 0.9714], ["Ta", 0.4833, 0.6386, 0.4577], ["Ba", 0.7626, 0.4405, 0.4024], ["Ba", 0.9241, 0.8929, 0.0163], ["O", 0.9334, 0.0822, 0.9205], ["N", 0.0802, 0.0207, 0.2918], ["O", 0.9424, 0.8145, 0.3208], ["Ta", 0.0413, 0.8946, 0.3999], ["O", 0.0118, 0.2752, 0.4738], ["Ba", 0.61, 0.4921, 0.7503], ["Ta", 0.8113, 0.6867, 0.8304], ["O", 0.7497, 0.8478, 0.5308], ["O", 0.7686, 0.3739, 0.6127], ["O", 0.5403, 0.0524, 0.5356], ["O", 0.2298, 0.6751, 0.9314], ["O", 0.1022, 0.3129, 0.8043], ["O", 0.4379, 0.7952, 0.943], ["Ta", 0.7433, 0.2429, 0.6957], ["Ba", 0.5151, 0.1788, 0.9037], ["O", 0.1179, 0.8684, 0.8011], ["O", 0.4246, 0.5361, 0.5562], ["N", 0.9709, 0.6862, 0.9082], ["O", 0.1386, 0.2363, 0.3131], ["N", 0.1707, 0.1573, 0.0765], ["O", 0.8463, 0.2844, 0.0561], ["O", 0.7661, 0.7365, 0.0042], ["O", 0.5498, 0.6516, 0.0612], ["Ba", 0.3932, 0.4507, 0.0061], ["O", 0.9681, 0.0347, 0.4722], ["O", 0.3326, 0.3269, 0.178], ["Ba", 0.9551, 0.4534, 0.6556], ["Ta", 0.1768, 0.0177, 0.16], ["O", 0.7025, 0.1352, 0.0456], ["O", 0.6347, 0.6156, 0.447], ["O", 0.4077, 0.5678, 0.8099], ["O", 0.5844, 0.2827, 0.4482], ["O", 0.1326, 0.8953, 0.0818], ["Ta", 0.817, 0.1786, 0.9259], ["N", 0.1137, 0.4356, 0.2385], ["Ba", 0.728, 0.7506, 0.3028], ["N", 0.8386, 0.643, 0.6709], ["Ta", 0.1026, 0.7159, 0.8366], ["O", 0.6852, 0.3458, 0.221], ["O", 0.4053, 0.0006, 0.7698], ["O", 0.7935, 0.1271, 0.6089], ["O", 0.6143, 0.924, 0.9935], ["Ta", 0.8656, 0.7886, 0.6157], ["Ba", 0.4035, 0.3814, 0.3688], ["Ta", 0.5175, 0.2054, 0.5613], ["Ba", 0.7035, 0.4982, 0.0665], ["O", 0.2111, 0.4434, 0.4779], ["Ba", 0.3863, 0.7764, 0.1733], ["O", 0.2246, 0.9851, 0.6049], ["O", 0.7967, 0.5346, 0.8685], ["O", 0.1756, 0.8215, 0.3838], ["O", 0.3091, 0.7914, 0.7297], ["Ba", 0.0055, 0.6264, 0.2297], ["O", 0.3698, 0.2456, 0.544], ["Ta", 0.187, 0.2283, 0.9088]]}, "structure_after_r2scan": {"lattice_angstrom": [[11.997, 0.429, 0.292], [0.429, 12.067, -0.055], [0.292, -0.055, 11.99]], "sites_fractional": [["O", 0.986, 0.4069, 0.4632], ["N", 0.7109, 0.738, 0.8532], ["Ta", 0.1125, 0.3143, 0.474], ["Ta", 0.6531, 0.9708, 0.1473], ["Ba", 0.9201, 0.4513, 0.0465], ["Ta", 0.7166, 0.2075, 0.2068], ["Ta", 0.9844, 0.1157, 0.3373], ["N", 0.8771, 0.8526, 0.7047], ["Ba", 0.6517, 0.9361, 0.7405], ["O", 0.0261, 0.7692, 0.4783], ["O", 0.7721, 0.9181, 0.2281], ["Ta", 0.4177, 0.7459, 0.8562], ["Ba", 0.9768, 0.0464, 0.6999], ["Ba", 0.3993, 0.9933, 0.393], ["O", 0.2963, 0.0271, 0.2074], ["O", 0.1749, 0.1182, 0.7887], ["N", 0.7958, 0.297, 0.8395], ["Ba", 0.7258, 0.0236, 0.4448], ["N", 0.2841, 0.3356, 0.8682], ["Ta", 0.2811, 0.0014, 0.7241], ["Ba", 0.3309, 0.436, 0.6788], ["O", 0.6131, 0.0948, 0.2629], ["O", 0.3994, 0.602, 0.2319], ["Ta", 0.2006, 0.3148, 0.1868], ["O", 0.8659, 0.5235, 0.2605], ["O", 0.5247, 0.419, 0.9612], ["O", 0.1773, 0.6552, 0.7279], ["Ba", 0.2396, 0.7652, 0.552], ["N", 0.5491, 0.8639, 0.1487], ["N", 0.8377, 0.1784, 0.3076], ["O", 0.132, 0.4434, 0.1329], ["N", 0.5478, 0.2691, 0.7152], ["O", 0.4272, 0.7802, 0.4059], ["O", 0.6794, 0.1208, 0.8454], ["Ta", 0.6297, 0.7754, 0.9948], ["Ta", 0.4485, 0.6303, 0.3735], ["Ba", 0.7672, 0.4073, 0.42], ["Ba", 0.9382, 0.8964, 0.0526], ["O", 0.9099, 0.0801, 0.9215], ["N", 0.0408, 0.9952, 0.2312], ["O", 0.9846, 0.7642, 0.2442], ["Ta", 0.0437, 0.8627, 0.3385], ["O", 0.0532, 0.1702, 0.4728], ["Ba", 0.646, 0.5115, 0.8109], ["Ta", 0.8656, 0.6996, 0.8079], ["O", 0.762, 0.8047, 0.4913], ["O", 0.7502, 0.3748, 0.6326], ["O", 0.5371, 0.0259, 0.5573], ["O", 0.2713, 0.7261, 0.9347], ["O", 0.0401, 0.3352, 0.8904], ["O", 0.5112, 0.8611, 0.8918], ["Ta", 0.7118, 0.2476, 0.7117], ["Ba", 0.4748, 0.2184, 0.929], ["O", 0.1385, 0.8986, 0.7576], ["O", 0.3634, 0.5562, 0.4777], ["N", 0.0008, 0.7417, 0.8943], ["O", 0.0911, 0.1977, 0.2474], ["N", 0.1878, 0.1975, 0.0523], ["O", 0.8016, 0.2704, 0.082], ["O", 0.7069, 0.6675, 0.0777], ["O", 0.4914, 0.6802, 0.9902], ["Ba", 0.3272, 0.4991, 0.0045], ["O", 0.9561, 0.9849, 0.4304], ["O", 0.3509, 0.3286, 0.1552], ["Ba", 0.9497, 0.4253, 0.7106], ["Ta", 0.1674, 0.0579, 0.1352], ["O", 0.6713, 0.1244, 0.067], ["O", 0.5948, 0.5694, 0.3652], ["O", 0.4568, 0.6288, 0.7622], ["O", 0.5866, 0.2321, 0.4808], ["O", 0.169, 0.9444, 0.0326], ["Ta", 0.7858, 0.1768, 0.941], ["N", 0.2049, 0.3543, 0.3474], ["Ba", 0.7533, 0.7102, 0.2875], ["N", 0.8757, 0.633, 0.6539], ["Ta", 0.1445, 0.7625, 0.8351], ["O", 0.6366, 0.3335, 0.2555], ["O", 0.4061, 0.0784, 0.7421], ["O", 0.7792, 0.1248, 0.6309], ["O", 0.7187, 0.9099, 0.0053], ["Ta", 0.8863, 0.767, 0.5743], ["Ba", 0.432, 0.3406, 0.3611], ["Ta", 0.4956, 0.178, 0.5947], ["Ba", 0.5941, 0.5034, 0.128], ["O", 0.1526, 0.3595, 0.6119], ["Ba", 0.3379, 0.8092, 0.1451], ["O", 0.265, 0.9887, 0.5751], ["O", 0.8637, 0.5538, 0.8689], ["O", 0.1956, 0.8324, 0.3368], ["O", 0.3465, 0.8491, 0.7524], ["Ba", 0.0501, 0.5582, 0.3187], ["O", 0.3626, 0.237, 0.5389], ["Ta", 0.1695, 0.2452, 0.896]]}, "run_times": ["r²SCAN and HSE06 on the channel's crystal in our DFT code (8 atoms): 8 s on 16 vCPUs (Intel Xeon).", "melt, quench and vibrations of the glass with PET-MAD, 6 runs (93 atoms): 773 to 3,819 s each on 4 vCPUs (AMD EPYC, Intel Xeon).", "r²SCAN relaxation of the glass in our DFT code, 6 runs (93 atoms): 289 to 1,192 s each on 16 vCPUs (Intel Xeon).", "levels of the glass in our DFT code, once with HSE06 and twice with dielectric-dependent PBE0, 6 runs (93 atoms): 392 to 737 s each on 16 vCPUs (Intel Xeon).", "melt and quench of the insulator on the channel with PET-MAD, 10 runs (267 atoms): 1,171 to 1,638 s each on 16 vCPUs (AMD EPYC).", "r²SCAN relaxation of the stack in our DFT code, 10 runs (363 atoms): 217 to 881 s each on 16 vCPUs (Intel Xeon)."]}